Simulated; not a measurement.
{"formula": "C14H32B2MnO18", "space_group": "P-1", "property": "magnetic ground state among collinear orders", "method": {"name": "r²SCAN+rVV10", "program": "dft", "known_error": "On insulators without a U in our tests, it told rightly whether a magnet has a net moment or is an antiferromagnet in 124 of 135, missed measured ordered moments by 0.4 μB on average, and gave an order to 9 of 22 that really have none. Its competing phases and elements may have used any of our builds. Put on one zero, their energies agreed within 0.13 meV per atom in nine of ten, but about one magnetic run in fifty ended in another state."}, "notes": ["The moments are spins alone, and a site's is that within a sphere whose radius is about 0.4 of its atom's shortest bond.", "Without a U, the gap in r²SCAN+rVV10 of a compound with moments on an open d shell can be several times too narrow."], "caution": "Some of these results are doubtful; see the notes after them.", "values": {"magnetic_order": "ferromagnetic", "kind_of_order_is_decided_in_this_method": false, "net_moment_μB_per_formula_unit": 5.0, "magnetisation_T": 0.1, "site_moments_μB": {"Mn": 4.23}}, "structure": {"cell": {"a": 6.556, "b": 9.564, "c": 9.76, "alpha": 98.44, "beta": 92.1, "gamma": 107.3}, "sites": [["Mn", "1a", 0, 0, 0], ["H", "2i", 0.007, 0.8933, 0.3698], ["H", "2i", 0.0736, 0.2867, 0.9565], ["H", "2i", 0.1745, 0.7849, 0.0578], ["H", "2i", 0.1803, 0.2247, 0.2488], ["H", "2i", 0.184, 0.0641, 0.2718], ["H", "2i", 0.1895, 0.3273, 0.5178], ["H", "2i", 0.2114, 0.839, 0.3604], ["H", "2i", 0.2065, 0.3307, 0.7714], ["H", "2i", 0.2354, 0.4395, 0.1857], ["H", "2i", 0.239, 0.0234, 0.5495], ["H", "2i", 0.2842, 0.0464, 0.8084], ["H", "2i", 0.3422, 0.6831, 0.2186], ["H", "2i", 0.3951, 0.1711, 0.6355], ["H", "2i", 0.3636, 0.8027, 0.5875], ["H", "2i", 0.3743, 0.8058, 0.8394], ["H", "2i", 0.4202, 0.1378, 0.943], ["B", "2i", 0.2762, 0.56, 0.3722], ["C", "2i", 0.23, 0.4324, 0.5884], ["C", "2i", 0.2381, 0.4336, 0.7305], ["C", "2i", 0.2764, 0.5645, 0.5332], ["C", "2i", 0.2915, 0.5682, 0.8224], ["C", "2i", 0.3033, 0.5689, 0.975], ["C", "2i", 0.3278, 0.6982, 0.6266], ["C", "2i", 0.3348, 0.7008, 0.7694], ["O", "2i", 0.041, 0.8093, 0.0701], ["O", "2i", 0.1497, 0.1215, 0.2045], ["O", "2i", 0.1636, 0.9258, 0.388], ["O", "2i", 0.2235, 0.4277, 0.2852], ["O", "2i", 0.2475, 0.4475, 0.0202], ["O", "2i", 0.2623, 0.0917, 0.639], ["O", "2i", 0.3067, 0.045, 0.9081], ["O", "2i", 0.3346, 0.6933, 0.3222], ["O", "2i", 0.3682, 0.6934, 0.0564]], "relaxed_in": "r²SCAN+rVV10", "starting_structure": "a measured one from the Crystallography Open Database"}, "ground_state": {"method": "r²SCAN+rVV10", "program": "dft", "energy_above_hull_meV_per_atom": 99}, "notes_on_the_results": {"notes": ["The lowest orders that were compared lie within 1 meV per magnetic atom of each other, so in this method the crystal would order only below about 10 K, if at all, unless other pairs of spins couple more strongly.", "Its volume ends 6% smaller than in the measured structure from which it began. The calculation leaves out thermal and zero-point expansion.", "The magnetic order is undecided, since the lowest states are too close to rank with confidence. One of them has opposed spins and no net moment, and the values are for another.", "This is the lowest state found from eight collinear starts. With the full k-points, and relaxed only where that promised a gain, the best other state, in which the share of Mn–Mn pairs that are opposed is none at 6.56 Å, all at 9.56 Å and all at 9.76 Å, lies within 0.1 meV per Mn of it.", "Holding a net 1 μB per Mn in place of 5 costs 2.1 eV with no atom moved, so that wasn't relaxed. Holding a net 3 μB per Mn in place of 5 costs 1.8 eV with no atom moved, so that wasn't relaxed."]}}